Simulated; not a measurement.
{"formula": "K2Te", "space_group": "Fm-3m", "property": "relaxed structure and ground state", "method": {"name": "r²SCAN", "program": "dft", "spin_orbit_shift_from": {"band gap": "r²SCAN+SOC", "formation energy": "r²SCAN+SOC"}, "in_general": "The crystal is relaxed with density functional theory in a plane-wave PAW code, using r²SCAN, a meta-GGA functional, with spin. DFT starts from a learned potential's guess (PET-MAD or PET-OMat) where that lies near the starting structure, and from the starting structure too where the guess goes far. A few collinear magnetic orders are tried wherever a moment survives, and the relaxation keeps the starting symmetry unless such an order lowers it. All this is at 0 K, for perfectly ordered crystals, without zero-point energy, spin–orbit coupling, a Hubbard U or long-range dispersion forces."}, "structure": {"cell": {"a": 8.182}, "sites": [["K", "8c", 0.25, 0.25, 0.25], ["Te", "4a", 0, 0, 0]], "relaxed_in": "r²SCAN", "starting_structure": "a measured one from the Crystallography Open Database", "before_relaxation": {"space_group": "Fm-3m", "cell": {"a": 8.152}, "sites": [["K", "8c", 0.25, 0.25, 0.25], ["Te", "4a", 0, 0, 0]]}}, "values": {"volume_Å3_per_atom": 45.65, "density_g_per_cm3": 2.5, "formation_energy_eV_per_atom": -1.227, "cohesive_energy_eV_per_atom": 2.55, "band_gap_eV": 2.59, "least_direct_gap_eV": 2.64, "formation_energy_with_spin_orbit_eV_per_atom": -1.221, "band_gap_with_spin_orbit_eV": 2.39, "magnetic_order": "none"}, "measured": ["Measured at an unlisted temperature: a = 8.152 Å (Zintl et al., Zeitschrift für Elektrochemie und angewandte physikalische Chemie 40, 588, 1934; COD 1011377). Cells that old were often given in kX units, and so may be 0.2% too short. The relaxed volume is 1.1% larger."], "notes_on_the_results": {"notes": ["Relaxed K₂Te: space group Fm-3m, 3 atoms in the primitive cell, 45.65 Å³ per atom, 2.50 g/cm³", "Neighbours: K has 4 Te at 3.54 Å [KTe₄ tetrahedron]. Te has 8 K at 3.54 Å [TeK₈ cube].", "Formation energy: −1.227 eV per atom, from bcc K (space group Im-3m) and trigonal Te (space group P3_121).", "Magnetism: no moments survive from a start with parallel spins.", "Band gap (r²SCAN): 2.59 eV, indirect, from L to Γ. The least direct gap is 2.64 eV, at Γ.", "Band gap in r²SCAN, with spin–orbit coupling: 2.39 eV, against 2.59 eV without it. With it the least direct gap is 2.44 eV.", "In r²SCAN the coupling raises the formation energy by 0.006 eV per atom, to −1.221."]}, "run_times": {"this_calculation": ["r²SCAN single point, 2 runs (3 atoms, 4×4×4 k-mesh): 4 s (spin-polarised) and 6 s on 4 vCPUs.", "r²SCAN relaxation, 2 runs (3 atoms): 3 s (4×4×4 k-mesh, 4 steps) and 6 s (7×7×7 k-mesh, 2 steps) on 4 vCPUs.", "r²SCAN single point with band energies, 2 runs (3 atoms, 4×4×4 k-mesh): 3 s (bands at 33 k-points) and 4 s (bands at 12 k-points) on 4 vCPUs.", "r²SCAN+SOC single point with band energies (3 atoms, 4×4×4 k-mesh, bands at 8 k-points): 5 s on 4 vCPUs (Intel Xeon 6975P-C).", "r²SCAN+SOC single point with band energies (3 atoms, 4×4×4 k-mesh, with a search for the band edges over many further k-points): 8 s on 16 vCPUs (Intel Xeon).", "Together these used 4.2 vCPU-minutes."]}}